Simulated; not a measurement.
{"material": "amorphous Fe₆₃Cr₂₇B₁₀", "nominal_atomic_percent": {"B": 10.0, "Cr": 27.0, "Fe": 63.0}, "how_its_cells_were_made": "The learned potential PET-OMat-S 1.0 cooled 4 melts of about 100 atoms (starting temperature 2400 to 2600 K) at 67 to 71 K/ps, with its pressure corrected to DFT's, to 45% of their starting temperature, and then to 300 K in a few ps. VASP, in r²SCAN at one k-point, with collinear spin from a ferromagnetic start, then relaxed each glass's atoms and volume at 0 K. So fast a quench leaves more disorder than a real glass has, and the composition may really crystallise or unmix.", "cell": "Number 3 of 4. One cell's values scatter about the glass's.", "atoms_in_the_cell": {"B": 10, "Cr": 27, "Fe": 63}, "structure": {"method": "A learned potential's quench, relaxed in r²SCAN by VASP.", "cubic_cell_side_angstrom": 10.502, "positions_angstrom": {"B": [[4.54, 6.92, 3.14], [8.01, 1.2, 8.92], [5.2, 5.35, 0.4], [2.29, 10.23, 7.14], [5.69, 8.11, 8.35], [7.06, 8.89, 1.97], [8.13, 1.82, 5.61], [9.06, 5.58, 7.49], [8.76, 3.89, 1.95], [5.06, 9.48, 5.64]], "Cr": [[9.02, 0.75, 7.15], [0.12, 4.54, 9.05], [7.79, 8.7, 4.18], [6.69, 2.14, 7.34], [5.71, 5.45, 5.1], [8.69, 9.5, 9.08], [5.35, 10.13, 1.33], [3.15, 5.45, 3.78], [9.14, 9.4, 2.26], [8.27, 4.05, 5.72], [1.44, 7.09, 0.18], [0.08, 9.56, 0.12], [4.74, 3.7, 6.95], [0.25, 4.84, 6.4], [9.09, 6.63, 2.98], [4.61, 0.71, 7.05], [6.29, 2.66, 4.65], [10.35, 8.47, 4.57], [8.48, 6.45, 5.41], [5.95, 1.36, 9.76], [4.13, 3.43, 4.56], [10.11, 1.27, 9.7], [0.22, 3.29, 1.13], [6.86, 2.68, 1.67], [5.58, 7.34, 1.33], [0.34, 9.71, 7.91], [7.77, 0.23, 0.47]], "Fe": [[0.43, 2.08, 3.41], [9.78, 5.51, 0.82], [8.35, 5.33, 9.42], [4.83, 0.78, 4.5], [5.26, 4.79, 2.51], [9.97, 4.43, 3.79], [3.95, 2.33, 8.76], [2.13, 0.38, 9.27], [6.9, 0.07, 5.55], [1.22, 5.5, 2.38], [3.38, 10.12, 2.64], [7.07, 0.42, 3.07], [8.5, 2.47, 3.64], [3.03, 5.48, 6.13], [6.95, 5.01, 7.38], [6.35, 7.94, 6.15], [4.93, 6.38, 7.45], [4.39, 3.45, 0.56], [3.64, 1.13, 0.54], [10.4, 7.18, 6.97], [1.82, 8.24, 6.19], [4.05, 7.36, 9.68], [6.66, 6.88, 3.37], [9.46, 1.25, 1.84], [7.49, 4.64, 3.45], [2.14, 3.77, 7.62], [1.9, 2.67, 9.91], [4.02, 8.71, 7.27], [0.93, 6.38, 4.65], [2.59, 3.4, 2.16], [1.43, 1.06, 1.23], [10.04, 7.23, 9.24], [8.41, 3.02, 10.33], [0.89, 1.75, 7.67], [8.33, 7.66, 0.51], [6.28, 6.4, 9.56], [0.76, 0.16, 5.63], [6.42, 8.78, 10.12], [2.02, 4.86, 0.07], [2.73, 1.87, 6.19], [8.79, 9.03, 6.41], [1.97, 6.28, 8.17], [2.63, 1.53, 3.73], [2.07, 8.57, 8.78], [10.21, 2.44, 5.69], [7.31, 5.28, 1.14], [9.2, 0.33, 4.43], [6.66, 9.93, 7.88], [3.06, 9.89, 5.13], [6.19, 3.91, 9.47], [2.69, 9.18, 0.63], [5.38, 8.96, 3.63], [4.39, 9.84, 9.35], [8.98, 3.17, 7.95], [2.51, 7.95, 3.31], [1.65, 3.73, 4.74], [4.76, 1.99, 2.48], [3.93, 4.91, 9.18], [0.98, 10.15, 3.06], [3.47, 6.1, 1.4], [0.47, 7.84, 2.11], [7.81, 7.41, 8.01], [4.1, 7.49, 5.14]]}}, "density": {"method": "The volume that VASP's r²SCAN gave after the learned potential's quench.", "known_error": "Against 31 measured amorphous metals it was 3% high on average, and its root-mean-square error in a change was 9%.", "g_per_cm3": 7.21}}